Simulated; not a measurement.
{"formula": "RbMnSe2", "space_group": "I-4m2", "property": "orbital make-up of the electronic states", "method": {"name": "r²SCAN+rVV10, with Löwdin's projections of the states", "program": "our DFT code", "known_error": "In our tests on 61 crystals, our DFT code and VASP agreed within 0.05 eV on a centre and 1 point on a share nine times in ten, but another choice of orbitals often changes a share by 10 to 60% of itself, and typically moves a centre by 0.1 eV, or by 0.3 for an early metal's d and 0.7 for a metal's p."}, "notes": ["Our DFT code projects the states on free atoms' orbitals, made orthogonal by Löwdin's method, and our own script averages over energy, so counts and shares are approximate.", "A shell's centre is the mean energy of the middle 80% of its filled states, over all its element's atoms, and its marks are the means around their 10% and 90% points. Its count includes its share of the bonds, so a formally empty shell has one too.", "Energies are from the Fermi level, and states are counted down to −12 eV, or −17 for Rb 4p and Se 4p. A shell may have gaps between its marks, so its centre is a mean and needn't be a level. Weight in a distant band can pull a mark far out, and the centre too.", "Densities of states are of both spins, and are converged to about 5%, except beside narrow peaks and in dips. Those at the Fermi level are averaged over about 0.1 eV, so beside a steep edge they take in its tail.", "The empty d shell of Rb isn't projected on, though those of Ca, Sr and Ba are. So the other atoms' figures take in part of that weight, and can read up to about a fifth higher than they would beside one of those three.", "The rest of the states lies in shells that aren't named, such as most elements' outer s, or in no orbital, as between the atoms. Most metals' empty p shells aren't projected on, so their neighbours' counts and shares take in part of that weight.", "These states are calculated without spin–orbit coupling, which would split Rb 4p and Se 4p.", "The remaining notes are on the crystal's structure and ground state.", "A real form can lie above another if it is made at high pressure or temperature. DFT can also misrank two forms, as r²SCAN puts rutile above anatase, and hcp Co above bcc.", "Without a U, r²SCAN+rVV10 can turn an insulating sulfide or selenide with moments into a metal, as r²SCAN did GaV₄S₈ in our tests, though most such metals had no gap in HSE06 either.", "r²SCAN+rVV10 can give a metal moments that are too large, or that the real one lacks, and can choose the wrong order."], "caution": "The crystal's structure or ground state is in some doubt; see the notes after the results.", "values": {"filled_shells": {"Rb 4p": {"electrons_per_atom": 6.0, "centre_eV": -10.89, "lower_mark_eV": -11.2, "upper_mark_eV": -10.7}, "Mn 3d": {"electrons_per_atom": 5.3, "centre_eV": -3.04, "lower_mark_eV": -4.0, "upper_mark_eV": -1.0}, "Se 4p": {"electrons_per_atom": 4.9, "centre_eV": -2.17, "lower_mark_eV": -3.9, "upper_mark_eV": -0.6}}, "states_at_the_fermi_level_per_eV_per_atom": 0.42, "mean_states_per_eV_per_atom_in_ranges_from_the_fermi_level": {"−1.5 to 0 eV": 0.68, "−0.3 to 0 eV": 0.49, "0 to 0.3 eV": 0.35, "0 to 1.5 eV": 0.17}, "shares_at_the_fermi_level_percent": {"Se 4p": 74, "Mn 3d": 21, "the rest": 5}, "states_at_the_fermi_level_per_eV_per_atom_of_its_element": {"Mn 3d": 0.35, "Se 4p": 0.62}}, "structure": {"cell": {"a": 3.929, "c": 14.347}, "sites": [["Rb", "2a", 0, 0, 0], ["Mn", "2c", 0, 0.5, 0.25], ["Se", "4e", 0, 0, 0.3516]], "relaxed_in": "r²SCAN+rVV10", "starting_structure": "a calculated one from the Materials Project"}, "ground_state": {"method": "r²SCAN+rVV10", "program": "our DFT code", "energy_above_hull_meV_per_atom": 130, "magnetic_order": "ferromagnetic"}, "notes_on_the_results": {"notes": ["Within 1.5 eV of the Fermi level the density of states, per eV and atom and averaged over about 0.1 eV, is highest (1.03) at −0.75 eV. It stays above half of that from −1.88 to −0.23 eV, which reaches beyond those 1.5 eV. Unaveraged, it is under 0.002, as in a gap or a very light band, from about +0.92 to +1.57 eV.", "The remaining notes are on the crystal's structure and ground state.", "Another structure of this formula, one built by analogy with a form of RbFeSe₂, in space group C2/c, lies 46 meV per atom below the crystal.", "The Mn ions lie on a symmetry axis and, by a rough count from the net moment, may have their d level partly filled, and no run started from a Jahn–Teller distortion that alternates from ion to ion. So r²SCAN+rVV10 could have missed a gap that needs such a distortion, or an order of the orbitals or charges."]}, "run_times": {"this_property": ["Our DFT code, r²SCAN+rVV10 single point with density of states (4 atoms, 9×9×9 k-mesh, 17×17×17 k-mesh for the density of states, spin-polarised): 43 s on 16 vCPUs (AMD EPYC)."]}}